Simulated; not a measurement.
{"formula": "CuGaS2", "space_group": "I-42d", "property": "the optical frequencies, with the atoms that move in each", "method": {"name": "lattice dynamics at Γ, starting from the crystal as relaxed in revTPSS", "program": "VASP 6.6.1", "run_in": "revTPSS", "as_run": ["VASP calculated the vibrations at Γ from displacements in revTPSS, for the relaxed crystal."], "in_general": "The harmonic frequencies at the zone centre of the primitive cell are calculated in the ground state's own method and magnetic order, for a metal or an insulator. They leave out the longitudinal shift, anharmonicity and the rest of the zone, so they can't show that a crystal is stable. Against 15 or more crystals' measurements, r²SCAN's and HSE06's highest frequency was typically 2 or 3% off, more if soft. Our DFT code gives the force constants, or VASP the forces on displaced atoms, from which our own scripts take them. The scripts impose the crystal's symmetry and the acoustic sum rule, and find the modes."}, "notes": ["VASP calculated the vibrations at Γ from displacements in revTPSS, for the relaxed crystal."], "structure": {"cell": {"a": 5.333, "c": 10.549}, "sites": [["Cu", "4a", 0, 0, 0], ["Ga", "4b", 0, 0, 0.5], ["S", "8d", 0.2483, 0.25, 0.125]], "relaxed_in": "revTPSS", "starting_structure": "a measured one from the Crystallography Open Database"}, "values": {"lowest_optical_vibration_at_Γ_in_cm⁻¹": 69, "highest_vibration_at_Γ_without_the_longitudinal_shift_in_cm⁻¹": 349}, "notes_on_the_results": {"notes": ["Optical vibrations at Γ in cm⁻¹, each with the element that has the largest share of its kinetic energy: 69 (×2, 74% Cu), 90 (50% Cu), 97 (75% Cu), 107 (×2, 59% Ga), 164 (×2, 50% Cu), 189 (65% Ga), 248 (73% S), 262 (×2, 77% S), 290 (100% S), 301 (100% S), 319 (×2, 68% S), 336 (100% S), 342 (×2, 81% S), 345 (80% S), 349 (83% S). In a polar crystal these are the transverse frequencies.", "Each element's frequency in cm⁻¹, if one of its atoms moved in every primitive cell, all in step, with the other atoms held, as a root mean square over sites and directions: Cu 128, Ga 195 and S 286. The root mean square of all the frequencies at Γ, with the three acoustic ones as zero, is 233 cm⁻¹."]}, "run_times": {"this_calculation": ["VASP, revTPSS forces in one displaced cell for Γ phonons, 7 runs (8 atoms, 147 k-points): 76 s to 2.7 min each on 16 vCPUs (AMD EPYC), summing to 13 min."]}}